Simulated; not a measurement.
{"material": "amorphous SiO₂/largely crystalline HfO₂ with an oxide layer of 50% Lu and 50% Yb", "family": "dipole layers between amorphous silica and largely crystalline hafnia", "design": {"dopant": "Lu", "codopant": "Yb", "share": 50}, "added_cations_1e14_per_cm2": {"Lu": 3.63, "Yb": 3.63}, "method": "Learned potentials made this structure. NEP89 quenched the two films, and PET-MAD relaxed them, and then, with every mass set to 25 u, melted the middle of the stack at 5000 K, held it at 3200 K for 4.5 ps, cooled it to 1400 K in 9 ps and then to 100 K, and relaxed it. r²SCAN in VASP at 420 eV (PAW, Γ point, dipole correction) then relaxed it for up to 12 steps, towards 0.12 eV/Å. Atoms tagged 0 stayed where the potentials put them, and those tagged 2 moved as one body. A threshold shift is the vacuum step of a blank, which is the same stack with a layer of HfO₂, less this stack's. The learned potential is poor for open 4f shells, so it melted Lu in place of Yb, and only the DFT relaxation tells the two apart. There Yb is trivalent, with its 4f electrons held in the core, so their levels are left out of the gap. Our DFT code has no PAW file of Eu, Gd or Yb with 4f in the core, so VASP calculated these cells. The undoped ones are our DFT code's.", "check_against_measurements": "This method missed its check: for six elements, differences between mean shifts were 0.32 V off, where 0.25 was allowed and predicting no change gives 0.44. That supports a large change's direction, and not its size. The other quantities are unchecked. No measured shift was compared for Lu. No measured shift was compared for Yb.", "limits": "There is no silicon channel, gate metal or fixed charge, and the layer was put at the interface by hand. The potentials have no explicit long-range electrostatics. PET-MAD's energies favour large dipoles more than r²SCAN's do, so it probably exaggerates differences between layers. The slab's free faces can set its gap. The melt's height is fixed by an assumed volume for each oxide, which the added thickness mostly repeats.", "note": "This is one small glass. Its step scatters from glass to glass by 0.6 to 1.2 V, depending on the layer, so only the mean of many is a prediction. A state's shares are of its weight inside VASP's PAW spheres, and another division would give other shares.", "zero_of_the_shifts": "The blank only adds HfO₂ to HfO₂, which should shift nothing, yet its vacuum step lies 0.26 ± 0.05 V from that of the stack with no layer, for an unknown cause. So the zero of these shifts is unsure by about that much, and those from the blank were mostly more negative than the measured ones.", "threshold_shift_of_all_cells_V": {"mean": -0.288, "standard_error": 0.083, "cells": 128, "mean_from_the_stack_with_no_layer": -0.023}, "r2SCAN": {"vacuum_step_hafnia_less_silica_eV": -0.775, "slab_gap_eV": 3.255, "highest_filled_state_shares": {"O": 0.9, "Si": 0.0, "Hf": 0.04, "Yb": 0.01, "Lu": 0.05}, "lowest_empty_state_shares": {"O": 0.6, "Si": 0.34, "Hf": 0.0, "Yb": 0.0, "Lu": 0.06}, "threshold_shift_V": -0.813, "largest_force_left_eV_per_angstrom": 0.14, "dopants": {"Lu": {"effective_coordination_number": 5.14, "oxygen_bond_angstrom": 2.184, "share_of_its_oxygens_on_Si": 0.47, "share_of_its_oxygens_on_Hf": 0.65}, "Yb": {"effective_coordination_number": 5.7, "oxygen_bond_angstrom": 2.207, "share_of_its_oxygens_on_Si": 0.38, "share_of_its_oxygens_on_Hf": 0.81}}, "Si_O_Si_bridges": 38, "oxygens_on_one_Si": 20, "O_O_bonds": 0}, "structure_from_the_learned_potentials": {"cell_angstrom": [10.5, 10.5, 29.0], "elements": "O Si O O Si O O O O O O O Si Si O O Si Si O O Si O O O O O O Si Si O Si Si O Si Si Si O Si O O O Si Si O O O O O Si Si O O Si Si O O O O O O Si O O O O Si O O O O Si O O O O Hf O O Hf O O O O O O O Hf O O O O O O Hf O O O O Hf O O O Hf Hf O O Hf Hf O O O O O O O O Hf O Hf O Hf Hf O Hf O Hf O Hf O Hf Hf O Hf O O Hf O Hf Hf O O Hf O Hf O Yb O Lu O O O Lu Yb Lu O O Yb O O Yb Lu O O O", "tags": "11101010001001110000010010011111101100010101111100010010000101001011001012222211221111222121212211221211112221111112122212222121211121212221121111111111111111111111", "positions_angstrom": [[0.831, 6.724, 12.143], [10.321, 10.323, 16.761], [10.475, 2.017, 10.641], [10.174, 3.996, 5.258], [6.441, 2.723, 11.506], [6.128, 1.006, 5.736], [5.841, 1.688, 10.298], [4.032, 7.667, 8.359], [0.287, 7.834, 7.574], [8.171, 8.088, 7.923], [10.074, 1.41, 16.95], [9.475, 1.37, 5.649], [5.433, 10.312, 6.63], [2.947, 3.401, 9.208], [9.775, 8.58, 9.926], [9.082, 0.015, 11.544], [9.619, 8.668, 8.324], [2.504, 10.096, 6.892], [2.319, 4.42, 5.636], [2.261, 8.677, 6.089], [0.765, 8.012, 6.029], [6.908, 6.724, 10.019], [1.303, 0.606, 6.519], [10.314, 9.224, 5.418], [9.189, 8.27, 12.632], [5.412, 8.695, 6.312], [7.575, 3.194, 5.56], [1.885, 7.91, 11.886], [4.621, 6.156, 16.769], [6.236, 4.228, 10.972], [6.84, 5.75, 11.356], [8.959, 1.42, 10.805], [10.1, 4.39, 9.901], [4.936, 7.294, 7.055], [0.176, 3.304, 14.136], [0.447, 3.545, 10.956], [6.409, 2.52, 7.862], [6.594, 1.3, 8.923], [6.242, 6.45, 7.502], [0.981, 9.314, 11.82], [8.523, 5.543, 8.482], [9.912, 9.134, 11.46], [10.264, 0.127, 6.303], [8.145, 1.2, 9.401], [0.24, 3.96, 12.49], [4.292, 9.566, 10.398], [9.174, 3.142, 14.856], [5.843, 6.38, 12.403], [9.132, 2.937, 5.966], [0.816, 5.0, 5.89], [6.099, 10.469, 8.113], [2.43, 7.752, 10.342], [6.217, 2.586, 6.237], [9.75, 4.507, 8.356], [2.988, 7.984, 13.024], [9.269, 3.171, 7.57], [0.504, 5.069, 7.488], [4.152, 6.164, 6.178], [0.719, 6.55, 5.326], [5.217, 7.218, 15.778], [3.755, 4.588, 6.409], [0.455, 1.688, 13.636], [2.544, 9.824, 8.484], [3.454, 4.271, 7.973], [1.209, 9.992, 15.896], [7.463, 6.754, 8.495], [5.45, 2.13, 12.621], [8.02, 2.414, 11.678], [3.888, 0.28, 6.489], [4.923, 3.544, 5.91], [3.353, 8.708, 9.423], [9.679, 10.195, 7.766], [7.71, 0.754, 14.366], [2.704, 2.493, 21.722], [10.479, 2.485, 21.917], [4.108, 7.734, 22.212], [2.737, 0.736, 23.673], [7.988, 0.736, 23.674], [4.965, 2.842, 16.684], [4.217, 7.873, 20.178], [10.472, 5.981, 21.921], [7.982, 4.235, 23.688], [8.117, 2.29, 18.319], [9.616, 4.208, 20.051], [1.306, 1.619, 19.343], [6.627, 8.327, 19.068], [9.355, 4.232, 22.213], [2.732, 4.233, 23.683], [0.298, 0.73, 23.732], [5.304, 6.017, 18.26], [2.696, 5.979, 21.725], [0.077, 5.045, 14.647], [7.946, 5.979, 21.727], [7.021, 6.188, 19.453], [7.955, 2.495, 21.727], [10.479, 9.479, 21.913], [9.353, 0.649, 20.084], [8.365, 5.923, 18.1], [1.446, 2.484, 23.305], [7.985, 7.732, 23.678], [8.531, 6.82, 14.718], [5.544, 7.739, 23.742], [1.664, 8.135, 17.392], [8.055, 1.823, 16.004], [6.56, 0.266, 19.736], [3.925, 4.222, 20.189], [4.108, 4.236, 22.212], [6.697, 2.487, 23.309], [5.225, 9.484, 21.92], [3.877, 1.707, 15.425], [6.018, 9.23, 13.875], [0.364, 6.645, 17.067], [6.95, 3.596, 16.158], [9.096, 7.662, 20.049], [1.403, 7.546, 19.301], [0.294, 7.733, 23.737], [3.165, 2.564, 19.432], [5.548, 0.736, 23.735], [9.36, 7.73, 22.209], [5.541, 4.235, 23.741], [4.906, 9.497, 19.323], [4.114, 0.737, 22.208], [2.733, 7.732, 23.68], [6.692, 5.984, 23.312], [5.23, 2.488, 21.919], [6.826, 2.414, 19.772], [5.222, 5.987, 21.926], [8.22, 9.509, 19.655], [2.703, 9.483, 21.724], [10.341, 5.925, 18.955], [9.698, 6.212, 13.149], [1.554, 4.842, 18.959], [1.445, 9.48, 23.305], [3.244, 0.527, 13.198], [7.955, 9.483, 21.725], [10.076, 2.62, 18.816], [0.291, 4.231, 23.739], [9.365, 0.732, 22.207], [6.695, 9.484, 23.306], [3.776, 0.61, 20.11], [1.586, 3.143, 15.074], [1.441, 5.979, 23.309], [10.216, 4.095, 17.44], [2.058, 1.113, 14.65], [0.184, 9.54, 18.17], [4.862, 7.538, 13.722], [5.141, 2.375, 18.672], [8.712, 5.064, 16.032], [4.291, 4.727, 16.081], [3.364, 1.938, 9.436], [1.986, 3.922, 10.359], [5.521, 0.724, 14.308], [3.194, 6.076, 19.512], [8.067, 9.043, 14.363], [8.929, 9.732, 16.234], [6.15, 1.155, 16.378], [1.648, 10.043, 19.82], [3.145, 9.397, 18.235], [8.317, 5.501, 11.958], [1.746, 4.61, 16.644], [3.949, 0.866, 11.261], [6.696, 4.344, 19.981], [3.043, 6.602, 17.208], [2.968, 3.044, 17.546]]}, "structure_after_r2SCAN": {"cell_angstrom": [10.5, 10.5, 29.0], "elements": "O Si O O Si O O O O O O O Si Si O O Si Si O O Si O O O O O O Si Si O Si Si O Si Si Si O Si O O O Si Si O O O O O Si Si O O Si Si O O O O O O Si O O O O Si O O O O Si O O O O Hf O O Hf O O O O O O O Hf O O O O O O Hf O O O O Hf O O O Hf Hf O O Hf Hf O O O O O O O O Hf O Hf O Hf Hf O Hf O Hf O Hf O Hf Hf O Hf O O Hf O Hf Hf O O Hf O Hf O Yb O Lu O O O Lu Yb Lu O O Yb O O Yb Lu O O O", "tags": "11101010001001110000010010011111101100010101111100010010000101001011001012222211221111222121212211221211112221111112122212222121211121212221121111111111111111111111", "positions_angstrom": [[0.75, 6.769, 12.082], [10.224, 10.486, 16.601], [10.465, 2.057, 10.617], [10.174, 3.996, 5.258], [6.416, 2.759, 11.473], [6.128, 1.006, 5.736], [5.837, 1.682, 10.293], [4.032, 7.667, 8.359], [0.287, 7.834, 7.574], [8.171, 8.088, 7.923], [9.946, 1.568, 16.772], [9.475, 1.37, 5.649], [5.433, 10.312, 6.63], [2.97, 3.402, 9.214], [9.757, 8.593, 9.923], [9.07, 0.065, 11.531], [9.619, 8.668, 8.324], [2.504, 10.096, 6.892], [2.319, 4.42, 5.636], [2.261, 8.677, 6.089], [0.765, 8.012, 6.029], [6.881, 6.756, 10.002], [1.303, 0.606, 6.519], [10.314, 9.224, 5.418], [9.148, 8.33, 12.598], [5.412, 8.695, 6.312], [7.575, 3.194, 5.56], [1.831, 7.935, 11.857], [4.564, 6.4, 16.586], [6.209, 4.244, 10.886], [6.79, 5.758, 11.311], [8.949, 1.466, 10.79], [10.133, 4.428, 9.887], [4.936, 7.294, 7.055], [0.1, 3.408, 14.057], [0.456, 3.576, 10.944], [6.409, 2.52, 7.862], [6.594, 1.3, 8.923], [6.242, 6.45, 7.502], [0.961, 9.358, 11.787], [8.523, 5.543, 8.482], [9.891, 9.185, 11.435], [10.264, 0.127, 6.303], [8.147, 1.215, 9.386], [0.208, 4.047, 12.449], [4.299, 9.568, 10.386], [9.074, 3.309, 14.719], [5.762, 6.353, 12.346], [9.132, 2.937, 5.966], [0.816, 5.0, 5.89], [6.099, 10.469, 8.113], [2.413, 7.771, 10.334], [6.217, 2.586, 6.237], [9.75, 4.507, 8.356], [2.907, 7.986, 13.023], [9.269, 3.171, 7.57], [0.504, 5.069, 7.488], [4.152, 6.164, 6.178], [0.719, 6.55, 5.326], [5.192, 7.54, 15.692], [3.755, 4.588, 6.409], [0.368, 1.782, 13.576], [2.544, 9.824, 8.484], [3.454, 4.271, 7.973], [1.114, 10.144, 15.735], [7.463, 6.754, 8.495], [5.406, 2.198, 12.586], [7.998, 2.466, 11.642], [3.888, 0.28, 6.489], [4.923, 3.544, 5.91], [3.353, 8.708, 9.419], [9.679, 10.195, 7.766], [7.618, 0.858, 14.303], [2.638, 2.744, 21.466], [10.412, 2.736, 21.661], [4.042, 7.985, 21.956], [2.67, 0.987, 23.417], [7.922, 0.988, 23.418], [4.87, 3.098, 16.474], [4.142, 8.121, 19.938], [10.406, 6.232, 21.665], [7.916, 4.487, 23.432], [8.042, 2.553, 18.116], [9.55, 4.441, 19.837], [1.256, 1.865, 19.075], [6.563, 8.557, 18.872], [9.289, 4.483, 21.957], [2.666, 4.484, 23.427], [0.231, 0.981, 23.476], [5.215, 6.238, 18.086], [2.63, 6.23, 21.469], [0.01, 5.195, 14.591], [7.879, 6.23, 21.471], [6.942, 6.416, 19.256], [7.889, 2.746, 21.471], [10.413, 9.731, 21.657], [9.268, 0.907, 19.843], [8.294, 6.13, 17.931], [1.38, 2.735, 23.049], [7.919, 7.983, 23.422], [8.409, 6.93, 14.614], [5.478, 7.99, 23.486], [1.594, 8.348, 17.195], [7.95, 2.032, 15.871], [6.492, 0.506, 19.498], [3.851, 4.464, 19.96], [4.042, 4.487, 21.956], [6.631, 2.738, 23.053], [5.159, 9.735, 21.664], [3.792, 1.883, 15.287], [5.981, 9.359, 13.691], [0.299, 6.862, 16.891], [6.862, 3.801, 15.989], [9.042, 7.922, 19.821], [1.344, 7.777, 19.099], [0.228, 7.984, 23.481], [3.106, 2.819, 19.192], [5.482, 0.987, 23.479], [9.294, 7.981, 21.953], [5.475, 4.487, 23.485], [4.855, 9.734, 19.089], [4.048, 0.988, 21.952], [2.667, 7.983, 23.424], [6.626, 6.236, 23.056], [5.163, 2.739, 21.664], [6.738, 2.66, 19.547], [5.155, 6.238, 21.67], [8.15, 9.751, 19.411], [2.636, 9.734, 21.468], [10.282, 6.175, 18.778], [9.612, 6.304, 13.09], [1.464, 5.099, 18.759], [1.379, 9.731, 23.049], [3.189, 0.602, 13.117], [7.888, 9.734, 21.469], [9.999, 2.838, 18.63], [0.225, 4.482, 23.483], [9.299, 0.983, 21.951], [6.629, 9.735, 23.051], [3.712, 0.851, 19.864], [1.516, 3.279, 14.963], [1.375, 6.231, 23.053], [10.138, 4.288, 17.255], [2.004, 1.25, 14.54], [0.139, 9.758, 18.016], [4.845, 7.639, 13.608], [5.066, 2.632, 18.458], [8.605, 5.224, 15.93], [4.311, 5.003, 15.812], [3.389, 1.933, 9.404], [2.014, 3.888, 10.385], [5.451, 0.814, 14.257], [3.131, 6.31, 19.276], [7.995, 9.163, 14.267], [8.848, 9.805, 16.142], [6.054, 1.38, 16.255], [1.621, 10.289, 19.579], [3.088, 9.616, 18.0], [8.269, 5.527, 11.912], [1.599, 4.877, 16.418], [3.958, 0.872, 11.221], [6.61, 4.582, 19.777], [2.966, 6.816, 16.982], [2.938, 3.395, 17.339]]}, "run_times": ["melt and quench of 2 cells with the learned potential PET-MAD, 64 runs (164 atoms): 2,031 to 5,452 s each on 4 vCPUs (AMD EPYC, Intel Xeon).", "r²SCAN relaxation in VASP, 128 runs (164 atoms): 2,058 to 8,592 s each on 16 vCPUs (AMD EPYC, Intel Xeon).", "HSE06 single point in VASP, 4 runs (164 atoms): 1,301 to 2,022 s each on 16 vCPUs (AMD EPYC, Intel Xeon)."]}